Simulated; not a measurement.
{"formula": "YbI2", "space_group": "P-3m1", "property": "effective masses", "method": {"name": "r²SCAN+rVV10 without spin–orbit coupling or phonons, as the bare bands' conductivity masses, averaged over each edge's carriers at 300 K", "program": "The DFT code and BoltzTraP2 26.3.1"}, "notes": ["A carrier's mass is the harmonic mean over directions.", "The distance to the next band is the least at one k-point, among the states within 0.1 eV of the edge.", "Spin–orbit coupling on its heavy atoms can change the masses markedly.", "Spin–orbit coupling splits a degenerate valence top, and can make the holes' density-of-states mass lighter.", "Values are capped at 50 mₑ. A heavier mass is only rough, and the interpolation's noise can make it far too light.", "The remaining notes are on the crystal's structure and ground state.", "r²SCAN binds trivalent Yb too weakly, by about 0.6 eV for each Yb atom beyond its usual error, and divalent YbCl₂ by 0.4, in our tests against measurement.", "r²SCAN puts ytterbium's filled 4f states too high, so the real gap may be much wider than r²SCAN's.", "The ground state's two gaps alone don't show whether spin–orbit coupling has inverted the bands.", "With spin–orbit coupling a gap in r²SCAN+rVV10 is usually too narrow, unless the bands are inverted, so it needn't be nearer the real one than the gap without."], "caution": "Some of these results are doubtful; see the notes after them.", "values": {"electron_mass_mₑ": 0.55, "electron_masses_by_direction_mₑ": {"in the ab plane": 0.4, "along c": 2.2}, "electron_density_of_states_mass_mₑ": 1.7, "effective_density_of_conduction_states_at_300_K_per_cm3": 5.5e+19, "conduction_bottom_at": "M", "distance_to_the_next_conduction_band_eV": 1.72, "hole_mass_mₑ": 39, "hole_masses_by_direction_mₑ": {"in the ab plane": 27, "along c": "over 50"}, "hole_density_of_states_mass_mₑ": 39, "effective_density_of_valence_states_at_300_K_per_cm3": 6e+21, "valence_top_at": "Γ", "distance_to_the_next_valence_band_eV": 0.0}, "structure": {"cell": {"a": 4.402, "c": 6.983}, "sites": [["Yb", "1a", 0, 0, 0], ["I", "2d", "1/3", "2/3", 0.256]], "relaxed_in": "r²SCAN+rVV10", "starting_structure": "a calculated one from the Materials Project"}, "ground_state": {"method": "r²SCAN+rVV10", "program": "dft", "energy_above_hull_meV_per_atom": 0, "magnetic_order": "none"}, "notes_on_the_results": {"notes": ["Holes, whose edge lies at Γ: 26.8 mₑ in the ab plane and 420 along c, with a harmonic mean of 39.0. Their density-of-states mass, with all bands and valleys, is 38.7 mₑ. Two bands meet at the edge.", "The gap of these bands, 0.83 eV, is well under HSE06's, 3.02, so their edges may be other states than the real ones, or have other shapes.", "r²SCAN+rVV10 puts ytterbium's filled 4f states too high, so the holes here may be theirs where a real crystal's aren't."], "on_the_method": {"known_error": "We have no test on bands as narrow as its holes', whose masses depend strongly on the functional, and whose real carriers often hop as small polarons."}}, "run_times": {"this_property": ["r²SCAN+rVV10 single point with band energies, 7 runs (3 atoms, 240 k-points): from 8 s (bands at 1 k-point) to 23 s (bands at 320 k-points) on 4 vCPUs (AMD EPYC), summing to 1.8 min.", "BoltzTraP2, band interpolation and Boltzmann transport (3 atoms, 8 bands, 752 irreducible k-points): 36 s on 4 vCPUs (Intel Xeon).", "Together these used 9.5 vCPU-minutes."]}}